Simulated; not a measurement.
{"formula": "YMn2GeC", "space_group": "Cmcm", "property": "magnetic ground state among collinear orders", "method": {"name": "r²SCAN", "program": "dft", "known_error": "On metals of V to Ni other than oxides and halides in our tests, it told rightly whether a magnet has a net moment or is an antiferromagnet in 82 of 96, made strong magnets' net moments 14% too large on average, and gave moments to 13 of 22 that have no magnetic order. Its competing phases and elements may have used any of our builds. Put on one zero, their energies agreed within 0.13 meV per atom in nine of ten, but about one magnetic run in fifty ended in another state."}, "notes": ["The moments are spins alone, and a site's is that within a sphere whose radius is about 0.4 of its atom's shortest bond.", "Plain r²SCAN's moments in the antiferromagnetic metals that we tested were about right where the measured ones are large, but 1 to 2 μB too high where those are about 2 μB or less. Plain r²SCAN also gives moments, small or large, to many metals that have no magnetic order."], "caution": "Some of these results are doubtful; see the notes after them.", "values": {"magnetic_order": "antiferromagnetic", "kind_of_order_is_decided_in_this_method": true, "net_moment_μB_per_formula_unit": 0.0, "site_moments_μB": {"Mn": [2.5, -2.5], "Ge": [0.05, -0.05]}, "list_of_orders": [{"order": "the ground state's order (spins opposed in all of the Mn–Mn pairs at 2.77 Å, none at 2.86 Å, none at 3.69 Å and all at 3.74 Å)", "energy_meV_per_magnetic_atom": -125}, {"order": "spins opposed in all of the Mn–Mn pairs at 2.77 Å, all at 2.86 Å, none at 3.69 Å and all at 3.74 Å", "energy_meV_per_magnetic_atom": -63}, {"order": "spins opposed in none of the Mn–Mn pairs at 2.77 Å, none at 2.86 Å, none at 3.69 Å and all at 3.74 Å", "energy_meV_per_magnetic_atom": -48}, {"order": "parallel spins", "energy_meV_per_magnetic_atom": 0}]}, "structure": {"cell": {"a": 3.693, "b": 11.115, "c": 7.325}, "sites": [["Y", "4c", 0, 0.4616, 0.25], ["Mn", "8f", 0, 0.1644, 0.0546], ["Ge", "4c", 0, 0.739, 0.25], ["C", "4a", 0, 0, 0]], "relaxed_in": "r²SCAN", "starting_structure": "a calculated one, made by putting other elements into a structure from the Materials Project or the Crystallography Open Database and relaxing it with the learned potential PET-OMat"}, "ground_state": {"method": "r²SCAN", "program": "dft", "energy_above_hull_meV_per_atom": 33}, "notes_on_the_results": {"notes": ["By their coarse meshes of k-points, the list's energies can be several meV off.", "Spins are opposed in all of the Mn–Mn pairs at 2.77 Å and in none at 2.86 Å. The spins form alternating (010) layers, 1.9 to 3.7 Å apart.", "This is the lowest state found from 26 collinear starts. The list's distances and energies, per Mn, are from rougher runs with fewer k-points, on one structure close to the final one. With the two compared states relaxed and with the full k-points, this state lies 86 meV per Mn below parallel spins. The list leaves out further states, from +0.9 up."]}}